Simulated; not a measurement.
{"formula": "Fr4CrPo4", "space_group": "I-42m", "property": "magnetic ground state among collinear orders", "method": {"name": "r²SCAN+rVV10", "program": "dft", "known_error": "On insulators without a U in our tests, it told rightly whether a magnet has a net moment or is an antiferromagnet in 124 of 135, missed measured ordered moments by 0.4 μB on average, and gave an order to 9 of 22 that really have none."}, "notes": ["The moments are spins alone, and a site's is that within a sphere whose radius is about 0.4 of its atom's shortest bond.", "The values with spin–orbit coupling rest on a further run, with no atom moved and the spins started along c. All the others leave it out.", "Nearly all the compounds of Fr and Po from which the hull is built are copies of like elements' compounds, so a missing competing phase is likelier than usual.", "r²SCAN puts the magnetic metals Cr, Fe and Co too low in energy beside many of their compounds, so one that has been made can seem unstable, most of all where that element is among its competing phases.", "The ground state's band edges weren't searched for again with spin–orbit coupling, so its gap with that may be too wide. The ground state's two gaps alone don't show whether spin–orbit coupling has inverted the bands.", "Without spin–orbit coupling, the gap in r²SCAN+rVV10 of a compound of Pb, Bi or Po can be far wider than the real one, as it is in PbTe and Bi₂Te₃.", "With spin–orbit coupling a gap in r²SCAN+rVV10 is usually too narrow, unless the bands are inverted, so it needn't be nearer the real one than the gap without."], "caution": "Some of these results are doubtful; see the notes after them.", "structure": {"cell": {"a": 7.784, "c": 15.585}, "sites": [["Fr", "8i", 0.1952, 0.1952, 0.3575], ["Cr", "2a", 0, 0, 0], ["Po", "8i", 0.1947, 0.1947, 0.1007]], "relaxed_in": "r²SCAN+rVV10", "starting_structure": "a guess, made by putting other elements into another crystal's structure, with its cell estimated from like compounds, by learned potentials and a fit to DFT's volumes"}, "values": {"magnetic_order": "antiferromagnetic", "kind_of_order_is_decided_in_this_method": true, "net_moment_μB_per_formula_unit": 0.0, "site_moments_μB": {"Cr": [2.88, -2.88], "Po": [0.1, -0.1]}, "with_spin_orbit": {"sizes_of_spin_moments_μB": {"Cr": 3.12}}, "without_it_on_the_same_k_points": {"sizes_of_spin_moments_μB": {"Cr": 2.88}}, "list_of_orders": [{"order": "the ground state's order (spins opposed in all of the Cr–Cr pairs at 7.78 Å and half at 9.54 Å)", "energy_meV_per_magnetic_atom": -9.2}, {"order": "spins opposed in half of the Cr–Cr pairs at 7.78 Å and half at 9.54 Å", "energy_meV_per_magnetic_atom": -5.4}, {"order": "spins opposed in none of the Cr–Cr pairs at 7.78 Å and all at 9.54 Å", "energy_meV_per_magnetic_atom": -3.0}, {"order": "parallel spins", "energy_meV_per_magnetic_atom": 0}]}, "ground_state": {"method": "r²SCAN+rVV10", "program": "dft", "energy_above_hull_meV_per_atom": 85}, "notes_on_the_results": {"notes": ["By their coarse meshes of k-points, the list's energies can be several meV off.", "Spins are opposed in all of the Cr–Cr pairs at 7.78 Å and in half at 9.54 Å. The spins form alternating (110) layers, 5.5 Å apart. With its spins parallel, the net moment is 2.00 μB per formula unit, which counts the spin outside the spheres too.", "This is the lowest state found from five collinear starts. The list's distances and energies, per Cr, are from rougher runs with fewer k-points, on the structure relaxed from parallel spins. With the full k-points, and relaxed only where that promised a gain, this state lies 9.2 meV per Cr below parallel spins. Relaxing this order promised next to no gain, so its structure is the one to which the parallel start relaxed. The list leaves out the state without moments, which lies at +1688."]}}